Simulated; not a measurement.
{"property": "adsorption energy", "adsorbate": "O2", "adsorbate_name": "oxygen", "adsorbate_formula": "O2", "surface": "Pt(111), with a quarter layer of O in fcc hollows (2×2)", "series": ["Adsorption of oxidants on Pt(111), with a quarter layer of O in fcc hollows (2×2), changing the oxidant", "Adsorption of O2 on metals with adsorbed O, changing the metal, with its usual cover of O"], "definition": "The energy of the slab with one adsorbate, less those of the relaxed clean slab and the free adsorbate, so that a negative one means binding. It has no zero-point, thermal or spin–orbit term.", "method": "Plane-wave PAW DFT, with a dipole correction and Gaussian smearing of 0.2 eV, extrapolated to none. r²SCAN+rVV10 relaxed the slabs at a cutoff of 570 eV with a shifted 2×2 mesh, and their energies are single points with a Γ-centred 3×3 mesh. rev-vdW-DF2, vdW-DF2 and RPBE each relaxed the lowest structure and its references again, with no search of its own (so a looser form may be lower in it) and with the slab scaled to its own lattice, at 510 eV (570 for vdW-DF2). The free adsorbate is in a box, at Γ with 0.01 eV of smearing. The DFT code's cutoffs are the middle of a smooth edge, and its single points have its search for lower electronic states. Its runs with the adsorbate are spin-polarised, with a free moment.", "slab": "The slab was cut from the bulk crystal, with 4 atomic layers. The lowest 2 are held at the bulk's places. Its cell has 64 Pt and 4 O, and one adsorbate on one side, which is 0.94 per nm².", "search": "The learned potential PET-MAD with D3 and another learned potential proposed poses from 208 starts and 24 further moves. DFT took a few steps in 11 trials, and went on to relax 5. The search was for the whole molecule, and didn't look for its reactions, whose products may lie much lower. Starts were put in contact, so a barrier may lie between the gas and a structure here.", "known_errors": "This sort of face wasn't checked against measurements. On others r²SCAN+rVV10 mostly bound small adsorbates too strongly, with mean errors of 23% for atoms, radicals and CO on bare metals, 31% for other molecules there and 41% on bare conducting compounds. Against the RPA on its own structures, on Cu, Ru, Mo and TiN, r²SCAN+rVV10 bound molecules more strongly by 0.42 eV on average (44%, in 38 cases), and atoms and radicals by 0.45 eV (12%, in 17). rev-vdW-DF2 did so by 21% and 13%. In 70 random cases, two searches that were at least as thorough as this one differed by over 0.05 eV in five (by up to 1.2 eV, or about 50%), and in a sixth only one of them found a minimum with the molecule whole. So a lower structure is missed in a few per cent or more. In 25 cases, 1.3 to 2 times the area moved the energy by 0.02 eV on average (1%), and 0.19 at most. On ten metallic faces two more held layers moved CO's and O's energies by 0.06 eV on average (2%), and by 0.13 at most.", "adsorption_energy_eV": {"r²SCAN+rVV10": -0.39, "rev-vdW-DF2": -0.42, "vdW-DF2": -0.33, "RPBE": 0.05}, "agreement": "The functionals disagree on the sign, which is negative only in r²SCAN+rVV10, rev-vdW-DF2 and vdW-DF2. They span 0.47 eV, or 121% of r²SCAN+rVV10's value.", "in_r²SCAN+rVV10": {"geometry": {"about": "A bond here is a distance within 0.4 Å of the sum of two covalent radii, or 0.3 Å with H.", "binding": "1 of its O is bonded to 1 Pt of the surface.", "bonds_to_the_surface": {"adsorbate O to surface Pt": {"ang": [2.1], "bond_index_ICOBI": [0.37]}}, "height_of_its_lowest_O_over_the_outermost_O_ang": 0.95, "its_most_changed_bonds_free_and_adsorbed_ang": {"O–O": [[1.205, 1.243]]}, "largest_move_in_the_slab_but_for_H_ang": {"Pt": 0.11}, "shortest_distance_to_its_periodic_images_ang": 10.19}, "parts_of_the_energy_eV": {"straining_the_slab": 0.05, "straining_the_adsorbate": 0.05, "joining_the_two_in_those_shapes": -0.49}, "rVV10's_term_within_the_whole_eV": -0.19, "bader_charges_e": {"net_on_the_adsorbate's_atoms": -0.22, "at_its_closest_bonds_before_and_after": {"adsorbate O": [0.0, -0.16], "surface Pt": [-0.06, 0.16]}}, "dipole_of_the_free_adsorbate_debye": 0.0, "work_function_clean_and_covered_eV": [5.89, 5.98], "d_band_centre_of_the_clean_site_from_the_fermi_level_eV": {"Pt": -2.42}, "moments_muB": {"free_adsorbate": 2.0, "clean_slab": 0.0, "slab_with_the_adsorbate": 0.72, "of_which_on_the_adsorbate_by_hirshfeld": 1.36, "largest_on_an_atom_of_the_slab": {"Pt": -0.07}}, "vibrations": {"about": "Harmonic and unscaled. The slab is fixed. Modes against the surface are rough, and those under 100 cm⁻¹ aren't listed.", "free_per_cm": [1627], "adsorbed_per_cm": [1313, 385, 186, 117], "change_of_zero_point_energy_on_adsorption_eV": 0.03}, "other_relaxed_structures": [{"binding": "2 of its O are each bonded to 1 Pt of the surface. Within the slab 2 Pt–O bonds opened and 2 Pt–O bonds formed.", "closest_bonds": ["adsorbate O to surface Pt, 2.04 Å", "adsorbate O to surface Pt (which had 1 O among its neighbours), 2.05 Å"], "energy_from_the_same_zero_eV": -0.34}, {"binding": "2 of its O are each bonded to 1 Pt of the surface. Within the slab 2 Pt–O bonds opened and 2 Pt–O bonds formed.", "closest_bonds": ["adsorbate O to surface Pt (which had 1 O among its neighbours), 2.02 Å", "adsorbate O to surface Pt (which had 1 O among its neighbours), 2.02 Å"], "energy_from_the_same_zero_eV": -0.31}, {"binding": "1 of its O is bonded to 1 Pt of the surface; 1 of its O is bonded to 2 Pt of the surface.", "closest_bonds": ["adsorbate O to surface Pt, 2.01 Å", "adsorbate O to surface Pt (which had 1 O among its neighbours), 2.17 Å"], "moment_muB": 0.0, "energy_from_the_same_zero_eV": -0.2}], "structure": {"about": "In Å, from the slab's nearest atom, with z along the outward normal.", "cell_ang": [[11.102, 0.0, 0.0], [-5.551, 9.615, 0.0], [0.0, 0.0, 25.0]], "adsorbate": ["O 0.01 1.01 2.70", "O 0.00 -0.07 2.10"], "nearest_atoms_of_the_slab": ["Pt 0.00 0.00 0.00", "O 2.78 1.59 1.15", "O -2.78 1.59 1.15", "O 0.00 -3.21 1.15", "Pt -1.34 2.44 0.02", "Pt 1.34 2.44 0.00", "Pt 1.44 -2.39 0.01", "Pt -1.44 -2.39 0.00", "Pt 2.79 -0.07 0.02", "Pt -2.79 -0.07 0.02"]}}, "as_the_other_functionals_relaxed_it": {"rev-vdW-DF2": {"lattice_longer_by_percent": 0.7, "bond_from_its_O_to_Pt_ang": 2.09}, "vdW-DF2": {"lattice_longer_by_percent": 4.9, "bond_from_its_O_to_Pt_ang": 2.16}, "RPBE": {"lattice_longer_by_percent": 1.7, "bond_from_its_O_to_Pt_ang": 2.15}}, "orbital_levels_from_the_vacuum_eV": {"about": "An empty level within 1.2 eV of the vacuum is left out.", "r²SCAN+rVV10": {"free_adsorbate": {"highest_filled": -7.38, "lowest_empty": -3.94}}}, "runs_below": "They are those on the slab with its adsorbate, and any that ran out of memory. The references' had like inputs, and are left out with their warnings. The first steps were stopped after six on purpose, which the DFT code can call a failure.", "run_times": ["relaxations with a learned potential, and not DFT (70 atoms): 13 s on one shared H100.", "search for poses with the learned potential PET-MAD-S 1.6.0 and D3 (70 atoms): 495 s on 16 vCPUs (AMD EPYC).", "r²SCAN+rVV10 first steps from several poses in the DFT code, 3 runs (70 atoms): 1,480 to 1,904 s each on 8 vCPUs (AMD EPYC, Intel Xeon).", "r²SCAN+rVV10 relaxation, 2 runs (70 atoms): 324 to 779 s each on 8 vCPUs (AMD EPYC).", "run in the DFT code that needed more memory: 749 s on 8 vCPUs (Intel Xeon).", "r²SCAN+rVV10 forces at displaced structures, for vibrations, in the DFT code (70 atoms): 975 s on 16 vCPUs (AMD EPYC).", "r²SCAN+rVV10 single point, 3 runs (70 atoms): 942 to 1,726 s each on 16 vCPUs (AMD EPYC, Intel Xeon).", "r²SCAN+rVV10 single point (70 atoms): 494 s on 8 vCPUs (Intel Xeon).", "rev-vdW-DF2 relaxation (70 atoms): 173 s on 8 vCPUs (AMD EPYC).", "rev-vdW-DF2 single point (70 atoms): 694 s on 16 vCPUs (Intel Xeon).", "vdW-DF2 relaxation (70 atoms): 350 s on 8 vCPUs (AMD EPYC).", "vdW-DF2 single point (70 atoms): 1,477 s on 16 vCPUs (Intel Xeon).", "RPBE relaxation (70 atoms): 199 s on 8 vCPUs (AMD EPYC).", "RPBE single point (70 atoms): 657 s on 16 vCPUs (Intel Xeon)."]}